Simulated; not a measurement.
{"formula": "YBO2Se", "space_group": "Cmc2_1", "property": "point defect", "of": {"defect": "Se vacancy"}, "method": {"name": "HSE06 supercell at one k-point, with the atoms held where r²SCAN left them after a search in PBEsol, and corrected for its size", "program": "VASP 6.6.1, with our DFT code for the band gap and the permittivities, and pydefect 0.10.1 for the correction", "known_error": "Seven anion vacancies' levels were 0.5 eV from measured ones on average."}, "notes": ["Charges from +2 to 0 were calculated, in a supercell of 50 atoms whose images lie 9.7 Å apart. There, at one mean-value k-point, away from Γ, VASP relaxed six defect structures with PBEsol, and then, with r²SCAN, the best at each charge that the defect held. A relaxation stops, often at its first step in the second functional, once it is predicted to gain under 4 meV more in the first or 8 meV in the second, and that gain is counted. One that runs out of steps may have up to 50 meV left. The size correction (after Kumagai and Oba) uses a static permittivity of 6.2 to 11.4 by axis.", "The remaining notes are on the crystal's structure and ground state.", "The gap in r²SCAN is typically 20 to 30% too narrow, by our tests."], "caution": "Some of these results are doubtful; see the notes after them.", "structure": {"cell": {"a": 5.635, "b": 16.49, "c": 4.18}, "sites": [["Y", "4a", 0, 0.1805, 0], ["B", "4a", 0, 0.0403, 0.4118], ["O", "4a", 0, 0.0315, 0.0808], ["O", "4a", 0, 0.116, 0.5155], ["Se", "4a", 0, 0.31, 0.5076]], "relaxed_in": "r²SCAN", "starting_structure": "a calculated one from the Open Quantum Materials Database"}, "values": {"host_band_gap_eV": 3.28, "stable_charges": [2, 1, 0], "further_charges_may_be_stable": true, "transition_levels": [{"charges": "+2/+1", "above_valence_band_eV": 1.7, "below_conduction_band_eV": 1.58}, {"charges": "+1/0", "above_valence_band_eV": 2.54, "below_conduction_band_eV": 0.74}]}, "ground_state": {"method": "r²SCAN", "program": "our DFT code", "energy_above_hull_meV_per_atom": 0, "magnetic_order": "none"}, "notes_on_the_results": {"notes": ["VASP then ran HSE06 on three of the defect's structures and on the perfect cell, with the atoms held. Those are the states that were stable in r²SCAN or might become so, and the hybrid hasn't tested any other charge. The valence-band top is the perfect cell's highest level, moved by r²SCAN's step from its k-point to the true top, and the gap of 3.3 eV is HSE06's by our DFT code.", "As the Fermi level rises through the gap, the defect's charge goes from +2 to +1, then 0. (+2/+1) lies 1.70 eV above the valence-band top and 1.58 eV below the conduction-band bottom. (+1/0) lies 2.54 eV above the valence-band top and 0.74 eV below the conduction-band bottom. No negative state was found to be stable in the gap.", "Counting from the valence-band top, the study from r²SCAN's energies, in the same gap, has (+2/+1) at 1.54 eV; (+1/0) at 2.47 eV.", "At a charge of +2, its 4 nearest Y (at first 2.82 to 3.01 Å away) move about 0.25 Å outwards, and its nearest O (at first 3.20 Å away) moves about 0.1 Å inwards. At a charge of +1, with one unpaired electron and 82% of the atoms' spin on four Y, its 4 nearest Y (at first 2.82 to 3.01 Å away) move about 0.1 Å outwards, and its nearest O (at first 3.20 Å away) moves about 0.05 Å inwards. At a charge of 0, its 4 nearest Y (at first 2.82 to 3.01 Å away) move about 0.05 Å inwards, and its nearest O (at first 3.20 Å away) moves by under 0.05 Å on average.", "No run was made at a negative charge, since the search stops where PBEsol shows no level of the defect's own for more electrons, so such a state isn't ruled out.", "HSE06 often makes so wide a gap too narrow, by a few tenths of an eV or, in the widest, by over 2 eV, so levels may lie further from one edge or both than is given, and one just inside the true gap may be missed."]}, "run_times": {"this_property": ["Our DFT code, r²SCAN single point (10 atoms, 48 k-points): 8 s on 4 vCPUs (AMD EPYC).", "Our DFT code, HSE06 single point with band energies (10 atoms, 48 k-points, bands at 2 k-points): 8.1 min on 16 vCPUs (AMD EPYC).", "Our DFT code, r²SCAN single point with band energies (10 atoms, 105 k-points, bands at 4 k-points): 11 s on 4 vCPUs (AMD EPYC).", "Our DFT code, r²SCAN DFPT Γ-point phonons, permittivity and Born charges with their ground state (10 atoms, 48 k-points, further k-points of its own for the field's response): 30 s on 16 vCPUs (AMD EPYC).", "pydefect, finite-size charge corrections, 8 runs: 2 to 3 s each on 4 vCPUs, summing to 20 s.", "Its runs, timed or not, include those on the perfect crystal, and the semilocal search for the defect's structures."]}}